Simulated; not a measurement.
{"series": "Planar faults in B2 RuAl", "what_changes": "the fault or slip", "about": "These values are gathered from the members' own records, and the series may have further members that aren't given here. A pair of members is compared in the methods that have both. The methods disagree on it if two put it in opposite orders, each by more than any stated margin, and it's otherwise too close to tell if one is within that margin. Signs are counted likewise. A percentage is null where the mean size is within the margin. Agreement between methods doesn't show that they're right.", "quantities": [{"quantity": "the fault's energy, in mJ/m²", "methods_and_checks": ["r²SCAN relaxed a member in the DFT code, with plane waves and PAW, and any other functional is a single point on that structure, scaled to its own volume but for HSE06 and TASK. This method missed its check against measurements. On 15 faults in eight ordered metals the median error was 41% (57 mJ/m²), 13 were too high, seven of them twofold or more, and only 52 of 75 pairs were in the right order."], "members": [{"member": "antiphase boundary on (1 1 0), with a shift of 1/2[1 -1 1]", "r2SCAN": 610.0, "PBEsol": 592.0, "RPBE": 557.0, "LDA": 619.0}, {"member": "antiphase boundary on (1 1 2), with a shift of 1/2[1 1 -1]", "r2SCAN": 942.0, "PBEsol": 925.0, "RPBE": 863.0, "LDA": 970.0}], "agreement": {"margin": 2.0, "all methods": {"on_each_member's_sign": {"agree": 2, "disagree": 0}, "on_each_pair's_order": {"agree": 1, "disagree": 0}}, "PBEsol against r2SCAN": {"on_each_member's_sign": {"agree": 2, "disagree": 0}, "on_each_pair's_order": {"agree": 1, "disagree": 0}, "mean_difference": -17.5, "mean_absolute_difference_as_percent_of_the_mean_size": 2.3, "mean_absolute_difference_in_changes_between_members_as_percent_of_their_mean_size": 0.3}, "RPBE against r2SCAN": {"on_each_member's_sign": {"agree": 2, "disagree": 0}, "on_each_pair's_order": {"agree": 1, "disagree": 0}, "mean_difference": -66.0, "mean_absolute_difference_as_percent_of_the_mean_size": 8.5, "mean_absolute_difference_in_changes_between_members_as_percent_of_their_mean_size": 7.8}, "LDA against r2SCAN": {"on_each_member's_sign": {"agree": 2, "disagree": 0}, "on_each_pair's_order": {"agree": 1, "disagree": 0}, "mean_difference": 18.5, "mean_absolute_difference_as_percent_of_the_mean_size": 2.4, "mean_absolute_difference_in_changes_between_members_as_percent_of_their_mean_size": 5.7}}}]}